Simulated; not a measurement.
{"formula": "Tl2LaCeS4", "space_group": "P2/m", "property": "effective masses", "method": {"name": "r²SCAN+rVV10 without spin–orbit coupling or phonons, as the bare bands' conductivity masses, averaged over each edge's carriers at 300 K", "program": "The DFT code and BoltzTraP2 26.3.1"}, "notes": ["A carrier's mass is the harmonic mean over directions.", "The distance to the next band is the least at one k-point, among the states within 0.1 eV of the edge.", "A density-of-states mass is that of one band with both spins which would hold as many carriers.", "Spin–orbit coupling on its heavy atoms can change the masses markedly.", "The moments are held in their order, which a real crystal may have lost at 300 K. Another order, even of nearly the same energy, can halve or double a heavy mass.", "Values are capped at 50 mₑ. A heavier mass is only rough, and the interpolation's noise can make it far too light.", "Coordinates of k are in the reciprocal axes of the conventional cell.", "The remaining notes are on the crystal's structure and ground state.", "r²SCAN leaves the 4f electron of trivalent Ce at the Fermi level, which can make an insulator a metal. A partly filled 4f shell has several states in r²SCAN, and a calculation can end in one that is up to 0.1 eV per atom above the lowest.", "r²SCAN+rVV10 can choose the wrong magnetic order, or give one to a crystal that really has none."], "caution": "Some of these results are doubtful; see the notes after them.", "values": {"electron_mass_mₑ": 5.2, "electron_masses_by_direction_mₑ": {"along b": 3.9, "at 2° from c": 5.5, "at 2° from the normal to the bc plane": 7.0}, "electron_density_of_states_mass_mₑ": 5.1, "effective_density_of_conduction_states_at_300_K_per_cm3": 2.9e+20, "conduction_bottom_at": "zone-boundary point k = (0, 0.5, 0.5)", "distance_to_the_next_conduction_band_of_its_spin_eV": 0.0, "distance_to_the_conduction_bottom_of_the_other_spin_eV": 0.35, "hole_mass_mₑ": "over 50", "hole_masses_by_direction_mₑ": {"along b": 24, "at 6° from c": "over 50", "at 6° from the normal to the bc plane": "over 50"}, "hole_density_of_states_mass_mₑ": 14, "effective_density_of_valence_states_at_300_K_per_cm3": 1.3e+21, "valence_top_at": "zone-boundary point k = (0.5, 0.5, 0)", "distance_to_the_next_valence_band_of_its_spin_eV": 1.03, "distance_to_the_valence_top_of_the_other_spin_eV": 1.05}, "structure": {"cell": {"a": 7.32, "b": 4.226, "c": 7.761, "beta": 108.33}, "sites": [["Tl", "1a", 0, 0, 0], ["Tl", "1e", 0.5, 0.5, 0], ["La", "1f", 0, 0.5, 0.5], ["Ce", "1g", 0.5, 0, 0.5], ["S", "2m", 0.2387, 0, 0.7079], ["S", "2n", 0.267, 0.5, 0.293]], "relaxed_in": "r²SCAN+rVV10", "starting_structure": "a calculated one from the Alexandria database"}, "ground_state": {"method": "r²SCAN+rVV10", "program": "dft", "energy_above_hull_meV_per_atom": 5, "magnetic_order": "ferromagnetic", "kind_of_order_is_decided_in_this_method": false}, "notes_on_the_results": {"notes": ["Holes, whose edge lies at the zone-boundary point k = (0.5, 0.5, 0): 24.4 mₑ along b, 310 at 6° from c and 1100 at 6° from the normal to the bc plane, with a harmonic mean of 67. Their density-of-states mass, that of one band with both spins which would hold as many carriers as all their valleys do, is 14.0 mₑ. At the edge's own wavevector, the next band of its spin lies 1.45 eV lower. Among the states within 0.1 eV of the edge, that vertical distance falls to about 1.03 eV. The other spin's edge lies about 1.05 eV lower.", "HSE06 puts the conduction bottom at zone-boundary point k = (0.5, 0.5, −0.5), so the electrons' masses may differ from these.", "HSE06 puts the valence top at zone-boundary point k = (0, 0, 0.5), so the holes' masses may differ from these.", "The gap of these bands, 0.84 eV, is well under HSE06's, 2.53, so their edges may be other states than the real ones, or have other shapes.", "The conduction band may be cerium's 4f, which r²SCAN misplaces.", "The remaining notes are on the crystal's structure and ground state.", "The magnetic order is undecided, since the lowest states are too close to rank with confidence.", "Beside the open 4f shell of trivalent Ce, the gap in r²SCAN+rVV10 usually opens at the 4f levels, and one of this size was typically a third of HSE06's in our tests."], "on_the_method": {"known_error": "We have no test on magnets or on bands as narrow as its electrons' and holes', whose masses depend strongly on the functional, and whose real carriers often hop as small polarons."}}, "run_times": {"this_property": ["r²SCAN+rVV10 single point with band energies, 5 runs (8 atoms, 200 k-points, spin-polarised): from 29 s (bands at 72 k-points) to 90 s (bands at 320 k-points) on 16 vCPUs, summing to 5.6 min.", "BoltzTraP2, band interpolation and Boltzmann transport (8 atoms, 9 bands, 352 irreducible k-points): 6 s on 4 vCPUs (Intel Xeon).", "Together these used 89 vCPU-minutes."]}}